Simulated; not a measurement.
{"formula": "ZnBeO2", "space_group": "I-42d", "property": "lattice thermal conductivity", "of": {"temperature_K": 300}, "method": {"name": "the phonons' Boltzmann equation with three-phonon, four-phonon and isotope scattering, and wave-like tunnelling between branches, on forces from r²SCAN", "program": "The DFT code, phono3py 4.13 and FourPhonon 1.3, with our own scripts for the force constants", "known_error": "In our test of r²SCAN near 300 K on 44 crystals that are bonded in three dimensions, it lay typically 13% above single crystals' measured values and 50% above polycrystals', and one in ten was off by a factor of 2."}, "notes": ["Zn and Be are ordered here on sites with like surroundings, over which a real sample may mix them at random. The conductivity is the ordered model's. Scattering by disorder is left out, so the disordered alloy's may be several times lower, above all where it mixes unlike masses.", "The conductivity is a mean over directions, for the perfect lattice as it is at 0 K, whether or not that survives to this temperature.", "The force constants were fitted to the forces in 140 randomly displaced supercells, with Born charges found by perturbation theory with r²SCAN.", "The strongest bonds set the cubic forces' share, which says little of a loosely held atom.", "The carriers' medians are weighted by the heat that each mode carries, and that of the free path needn't be the product of the other two. These medians follow whichever modes still carry the heat, so more scattering can raise them.", "Branches are counted from the lowest at each wavevector.", "The phonons' mesh has 1,210 wavevectors, and a listed mode's share of the heat is that of all its equivalent wavevectors together. The modes nearest Γ also stand for the longer waves that the mesh misses, so their shares, and those of the lowest frequencies, depend on the mesh.", "Tunnelling between branches is in the conductivity, and is left out of the shares of the heat and of the medians.", "The grains' walls are taken to scatter every phonon. The values by axis within one grain have the bulk crystal's tunnelling.", "Wavevectors q are in the reciprocal axes of the conventional cell.", "The remaining notes are on the crystal's structure and ground state.", "The gap in r²SCAN is typically 20 to 30% too narrow, by our tests."], "values": {"conductivity_W_per_m_K": 27, "conductivity_by_axis_W_per_m_K": {"a": 28, "b": 28, "c": 24}, "isotopically_pure_conductivity_W_per_m_K": 28, "conductivity_in_100_nm_grains_W_per_m_K": 11, "conductivity_by_axis_within_one_100_nm_grain_W_per_m_K": {"a": 11, "b": 11, "c": 11}, "frequency_below_which_heat_is_carried_in_100_nm_grains_cm-1": {"50%": 107, "90%": 450}, "percent_of_heat_by_the_lowest_three_branches_in_100_nm_grains": 71, "lattice_thermal_diffusivity_mm2_per_s": 8.7, "isochoric_heat_capacity_MJ_per_m3_K": 3.06, "heat_carriers": {"median_free_path_nm": 150, "median_speed_km_per_s": 4.1, "median_lifetime_ps": 34, "percent_of_heat_capacity_that_carries_half_the_heat": 0.49}, "frequency_below_which_heat_is_carried_cm-1": {"50%": 78, "90%": 176}, "percent_of_heat_by_frequency_cm-1": {"0 to 50": 23, "50 to 100": 47, "100 to 150": 18, "150 to 200": 5, "200 to 250": 0, "250 to 300": 0, "300 to 350": 1, "350 to 400": 1, "400 to 450": 1, "over 450": 4}, "percent_of_heat_by_branch": {"1": 37, "2": 24, "3": 27, "4": 2, "5": 2, "6": 1, "7 to 24": 7}, "modes_that_carry_the_most_heat": [{"branch": 1, "at": "q = (1/11, 0, 0)", "equivalent_wavevectors": 4, "frequency_cm-1": 29, "speed_km_per_s": 4.1, "lifetime_ps": 490, "percent_of_heat": 10.2}, {"branch": 3, "at": "q = (1/11, 0, 0)", "equivalent_wavevectors": 4, "frequency_cm-1": 53, "speed_km_per_s": 7.3, "lifetime_ps": 100, "percent_of_heat": 6.8}, {"branch": 3, "at": "q = (1/11, 0, 1/5)", "equivalent_wavevectors": 8, "frequency_cm-1": 84, "speed_km_per_s": 7.0, "lifetime_ps": 47, "percent_of_heat": 5.4}, {"branch": 2, "at": "q = (1/11, 0, 0)", "equivalent_wavevectors": 4, "frequency_cm-1": 35, "speed_km_per_s": 4.8, "lifetime_ps": 130, "percent_of_heat": 3.6}, {"branch": 3, "at": "q = (1/11, 1/11, 0)", "equivalent_wavevectors": 4, "frequency_cm-1": 78, "speed_km_per_s": 7.3, "lifetime_ps": 60, "percent_of_heat": 3.5}, {"branch": 1, "at": "q = (1/11, 0, 1/5)", "equivalent_wavevectors": 8, "frequency_cm-1": 34, "speed_km_per_s": 3.0, "lifetime_ps": 110, "percent_of_heat": 2.4}, {"branch": 3, "at": "q = (0, 0, 1/5)", "equivalent_wavevectors": 2, "frequency_cm-1": 55, "speed_km_per_s": 6.2, "lifetime_ps": 74, "percent_of_heat": 2.2}, {"branch": 2, "at": "q = (1/11, 1/11, 1/5)", "equivalent_wavevectors": 8, "frequency_cm-1": 52, "speed_km_per_s": 4.0, "lifetime_ps": 64, "percent_of_heat": 2.1}], "heat_capacity_weighted_anharmonic_linewidth_percent_of_frequency": 0.89, "cubic_forces_at_classical_thermal_displacements_percent_of_harmonic": 16, "four_phonon_percent_of_heat_carrying_phonons_scattering": 4, "tunnelling_percent_of_conductivity": 1}, "structure": {"cell": {"a": 4.256, "c": 7.915}, "sites": [["Zn", "4a", 0, 0, 0], ["Be", "4b", 0, 0, 0.5], ["O", "8d", 0.312, 0.25, 0.125]], "relaxed_in": "r²SCAN", "starting_structure": "a calculated one from the Materials Project"}, "ground_state": {"method": "r²SCAN", "program": "dft", "energy_above_hull_meV_per_atom": 43, "magnetic_order": "none"}, "notes_on_the_results": {"notes": ["The conductivity would be 4% higher without four-phonon scattering, and unchanged in the relaxation-time approximation.", "Our own correction for the longest sound waves, which phono3py's mesh samples poorly, gives 18% of the conductivity.", "By the fitted force constants, the lowest optical mode at Γ is 174 cm⁻¹, moving the atoms mostly perpendicular to c, with 88% of its kinetic energy on Zn and 11% on O; and the lowest mode of the waves that double the cell, at q = (1/2, 1/2, 0), is 113 cm⁻¹, with 88% of its kinetic energy on Zn and 11% on O.", "A separate calculation of its harmonic spectrum, by frozen waves, found no imaginary mode at its own wavevectors."]}, "run_times": {"this_property": ["Drawing of randomly displaced supercells: 1 s on 4 vCPUs (AMD EPYC).", "r²SCAN single point, 144 runs: from 6 s (24 atoms, 12 k-points) to 15 s (40 atoms, 12 k-points) on 4 vCPUs (AMD EPYC), summing to 24 min.", "r²SCAN DFPT permittivity and Born charges with their ground state (8 atoms, 128 k-points, further k-points of its own for the field's response): 9 s on 4 vCPUs (Intel Xeon 6975P-C).", "phono3py and FourPhonon, phonon Boltzmann transport with three-phonon scattering and randomly sampled four-phonon processes, after a fit of force constants to given forces (8 atoms, 1,210 three-phonon q-points): 3.7 min on 16 vCPUs (AMD EPYC).", "Together these used 2.6 vCPU-hours."]}}